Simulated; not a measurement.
{"formula": "K2Pb(OH)6", "space_group": "R-3", "property": "surface energy and band edges", "of": {"face": "(1 0 -1 1)", "termination": "H, with O at 0.22 Å beneath it as cut"}, "method": {"name": "r²SCAN on a slab, with HSE06 for the band edges that are marked so", "program": "dft", "known_error": "In our tests on ten faces, ionisation energies were on average 0.4 eV off in HSE06 and 0.8 in r²SCAN, and up to 1.1 and 1.7 too low (MgO), and seven faces' affinities 0.3 and 0.4 eV off on average, and up to 0.9 and 1.2; the surface energy is untested."}, "notes": ["The cut breaks 12.8 K–O (2.80 to 2.95 Å) bonds per nm², besides 6.4 H···O (1.84 Å) hydrogen bonds, for the two new faces together.", "The slab is bare and stoichiometric. A learned potential (PET-OMat) chose its cut and starting positions, from which r²SCAN relaxed it, with its middle held. A reconstruction may have been missed.", "The remaining notes are on the crystal's structure and ground state.", "The gap in r²SCAN is typically 20 to 30% too narrow, by our tests."], "values": {"surface_energy_J_per_m2": 0.3, "ionisation_energy_eV": 6.14, "electron_affinity_eV": 3.33, "ionisation_energy_hse06_eV": 6.85, "electron_affinity_hse06_eV": 3.06, "gap_at_face_eV": 2.81, "tensile_surface_stress_averaged_over_directions_N_per_m": 0.1, "outer_atoms_move_out_from_slab_middle_A": {"H": 0.12}}, "structure": {"cell": {"a": 6.641, "c": 12.839}, "sites": [["K", "6c", 0, 0, 0.2875], ["Pb", "3a", 0, 0, 0], ["O", "18f", 0.0293, 0.4472, 0.762], ["H", "18f", 0.0018, 0.449, 0.1953]], "relaxed_in": "r²SCAN", "starting_structure": "a calculated one from the Materials Project", "slab": {"atoms": 45, "thickness_A": 15.7, "surface_cell": {"a": 5.75, "b": 5.75, "gamma": 109.4}}}, "ground_state": {"method": "r²SCAN", "program": "dft", "energy_above_hull_meV_per_atom": 0, "magnetic_order": "none"}, "notes_on_the_results": {"notes": ["The values leave out spin–orbit coupling, which takes the crystal's gap from 2.81 to 2.82 eV, and can move both band edges."]}, "run_times": {"this_property": ["The learned potential PET-OMat, first guess at the structure, which DFT may not use (15 atoms): 14 s on 4 vCPUs (AMD EPYC).", "The learned potential PET-OMat, screening and relaxations of candidate slabs, 3 runs (at most 128 atoms): from 1.7 min (1 face) to 9.4 min (12 faces) on 16 vCPUs (AMD EPYC), summing to 15 min.", "r²SCAN relaxation in a fixed cell, 6 runs (cell with vacuum): from 11 s (30 atoms, 9 k-points, 7 steps) to 32 s (60 atoms, 6 k-points, 7 steps) on 16 vCPUs, summing to 1.8 min.", "r²SCAN single point, 7 runs (cell with vacuum): from 9 s (45 atoms, 16 k-points) to 21 s (90 atoms, 12 k-points) on 16 vCPUs, summing to 90 s.", "r²SCAN single point, 5 runs: from 10 s (15 atoms, 80 k-points) to 14 s (30 atoms, 9 k-points, cell with vacuum) on 4 vCPUs (AMD EPYC), summing to 60 s.", "r²SCAN single point with band energies, 3 runs (cell with vacuum): from 17 s (75 atoms, 16 k-points, bands at 8 k-points) to 49 s (90 atoms, 12 k-points, bands at 29 k-points) on 16 vCPUs, summing to 93 s.", "r²SCAN single point with band energies, 2 runs (15 atoms, bands at 1 k-point): 6 s (4×4×4 k-mesh) and 6 s (50 k-points) on 4 vCPUs (AMD EPYC).", "HSE06 single point (15 atoms, 4×4×4 k-mesh): 12 s on 16 vCPUs (AMD EPYC).", "HSE06 single point, 3 runs (cell with vacuum): from 21 s (45 atoms, 4 k-points) to 63 s (60 atoms, 6 k-points) on 16 vCPUs (AMD EPYC), summing to 1.8 min.", "Together these used 5.9 vCPU-hours.", "These runs were for 3 cuts of its faces together."]}}